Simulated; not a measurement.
{"material": "HfC on Ge(110)", "family": "metallic compounds on silicon and germanium", "design": {"semiconductor": "Ge", "face": "(110)", "contact": "HfC"}, "name": "HfC on Ge(110)", "semiconductor": "Ge", "semiconductor_face": "(110)", "contact": "HfC", "contact_structure": "rock salt", "contact_space_group": "Fm-3m", "spin": "none, so any magnetic order is left out", "terminating_element": null, "segregated_element": null, "method": "Periodic cells of alternating semiconductor and contact, each with two interfaces and its own orientation of the contact, which takes the strain. The learned potential PET-MAD chose each cell's endings and arrangement. Our DFT code then relaxed all but the semiconductor's middle in r²SCAN (PAW, 480 eV). A barrier joins r²SCAN's Fermi level to the bulk's HSE06 band edges through the electrostatic potential in that middle, with spin–orbit coupling in the valence edge. It and the interface energy are means of the cell's two interfaces. The interface energy is against the bulk semiconductor and the strained contact, whose strain energy is the learned potential's, at the chemical potentials given, which are in the middle of any range that is left free, and against the pure element for any added atoms. That with no reservoir has each cell at the potentials that favour it least, of those that the two crystals allow. A relaxation has settled once its forces are under 0.12 eV/Å and the next step promises under 0.03 eV, or once they are under 0.35 eV/Å and two steps have gained under 0.03 eV.", "check_against_measurements": {"summary": "This method failed its comparison with measurements on such contacts. Against published barriers of 12 compound contacts on Si and Ge, half of them sputtered nitrides and most with one reading, it was 0.30 eV off (root mean square). The difference between two contacts was 0.36 eV off, which is worse than the 0.26 eV of predicting none, and had the right sign in only 7 of 18 pairs that differ by 0.2 eV or more. Three of the nitrides, including the worst miss, had an amorphous layer at the interface, which the calculation lacks, but it fails without them too. SiGe and interface energies are unchecked. So these values are this method's, and aren't known to be a real contact's.", "properties": {}}, "known_limit": "In the comparison with measurements, six of the seven contacts on Ge whose electron barriers were calculated under 0.35 eV measure 0.49 to 0.60 eV. So a low calculated electron barrier on Ge, or a high one for holes, is probably not a real contact's.", "notes": ["every interface is clean and at 0 K; the search lets the outer 3 to 4 Å of each crystal mix, which for a reactive metal can take up most or all of the contact, as that may be only 11 Å thick", "the search is short and can miss the lowest arrangement, and the barriers have no image lowering or band bending", "the k-mesh is shifted to leave out the zone's centre, so states at a band's very edge aren't sampled; a negative barrier means that the Fermi level lies in the band, and its size is rough", "VASP supplied the band edges' small steps from the k-mesh to the true extrema, and the spin–orbit shift"], "caution": "Some of these results are doubtful; see the notes after them.", "electron_barrier_eV": 0.55, "hole_barrier_eV": 0.1, "hse06_band_gap_eV": 0.65, "interface_energy_J_per_m2": 1.06, "interface_energy_with_no_reservoir_J_per_m2": 2.17, "values_are": "means over the cells", "cells_without_a_result": 0, "barrier_standard_error_eV": 0.15, "barrier_standard_error_is": "from these cells' scatter", "chemical_potentials_against_the_elements_eV": {"Ge": 0.0, "Hf": -1.14, "C": -1.14}, "cells": [{"contact_face": "(111)", "contact_strains_percent": [-0.1, -2.1], "area_angstrom2": 91.1, "formula": "C50Ge101Hf60", "electron_barrier_eV": 0.4, "hole_barrier_eV": 0.25, "interface_energy_J_per_m2": 0.86, "rough_electron_barriers_at_the_semiconductors_upper_and_lower_faces_from_the_field_in_its_middle_eV": [0.49, 0.32], "k_mesh": [6, 2, 1], "largest_force_eV_per_angstrom": 0.102, "relaxation_settled": true, "thickest_mixed_layer_angstrom": 0.0, "contact_atoms": 110, "contact_atoms_over_3.6_angstrom_from_the_semiconductors": 88, "structure_from_the_learned_potential": {"lattice_angstrom": [[0.0, 5.676, 0.0], [-16.053, 0.0, 0.0], [6.416, -0.078, 40.23]], "species": ["Hf", "Hf", "Hf", "Hf", "Hf", "Hf", "Hf", "Hf", "Hf", "Hf", "C", "C", "C", "C", "C", "C", "C", "C", "C", "C", "Hf", "Hf", "Hf", "Hf", "Hf", "Hf", "Hf", "Hf", "Hf", "Hf", "Ge", "Ge", "Ge", "Ge", "Ge", "Ge", "Ge", "Ge", "Ge", "Ge", "Ge", "Ge", "Ge", "Ge", "Ge", "Ge", "Ge", "Ge", "Ge", "Ge", "Ge", "Ge", "Ge", "Ge", "Ge", "Ge", "Ge", "Ge", "Ge", "Ge", "Ge", "Ge", "Ge", "Ge", "Ge", "Ge", "Ge", "Ge", "Ge", "Ge", "Ge", "Ge", "Ge", "Ge", "Ge", "Ge", "Ge", "Ge", "Ge", "Ge", "Ge", "Ge", "Ge", "Ge", "Ge", "Ge", "Ge", "Ge", "Ge", "Ge", "Ge", "Ge", "Ge", "Ge", "Ge", "Ge", "Ge", "Ge", "Ge", "Ge", "Ge", "Ge", "Ge", "Ge", "Ge", "Ge", "Ge", "Ge", "Ge", "Ge", "Ge", "Ge", "Ge", "Ge", "Ge", "Ge", "Ge", "Ge", "Ge", "Ge", "Ge", "Ge", "Ge", "Ge", "Ge", "Ge", "Ge", "Ge", "Ge", "Ge", "Ge", "Hf", "Hf", "Hf", "Hf", "Hf", "Hf", "Hf", "Hf", "Hf", "Hf", "C", "C", "C", "C", "C", "C", "C", "C", "C", "C", "Hf", "Hf", "Hf", "Hf", "Hf", "Hf", "Hf", "Hf", "Hf", "Hf", "C", "C", "C", "C", "C", "C", "C", "C", "C", "C", "Hf", "Hf", "Hf", "Hf", "Hf", "Hf", "Hf", "Hf", "Hf", "Hf", "C", "C", "C", "C", "C", "C", "C", "C", "C", "C", "Hf", "Hf", "Hf", "Hf", "Hf", "Hf", "Hf", "Hf", "Hf", "Hf", "C", "C", "C", "C", "C", "C", "C", "C", "C", "C"], "cartesian_positions_angstrom": [[-4.007, 2.256, -15.278], [-0.787, 2.235, -15.223], [-7.231, 2.231, -15.219], [-10.436, 2.214, -15.129], [-2.393, 5.069, -15.251], [-5.622, 5.066, -15.249], [-13.639, 2.216, -15.132], [-8.835, 5.048, -15.156], [-15.238, 5.052, -15.16], [-12.038, 5.044, -15.107], [-4.009, 6.015, -13.869], [-0.798, 5.989, -13.786], [-7.222, 5.986, -13.785], [-2.412, 3.202, -13.829], [-10.425, 5.977, -13.659], [-5.608, 3.199, -13.828], [-8.827, 3.161, -13.697], [-13.65, 5.978, -13.659], [-15.248, 3.164, -13.698], [-12.039, 3.164, -13.634], [-2.434, 1.306, -12.715], [-5.587, 1.304, -12.715], [-8.772, 1.275, -12.555], [-15.302, 1.278, -12.556], [-12.037, 1.272, -12.482], [-4.011, 4.175, -12.653], [-0.846, 4.113, -12.568], [-10.406, 4.102, -12.455], [-7.174, 4.111, -12.57], [-13.668, 4.104, -12.456], [-1.054, 1.983, -10.435], [-6.959, 1.988, -10.439], [-4.012, 2.145, -10.706], [-13.775, 1.802, -10.293], [-10.288, 1.812, -10.295], [-8.556, 5.238, -10.32], [-15.529, 5.246, -10.319], [-2.302, 5.317, -10.48], [-12.028, 5.34, -10.257], [-5.725, 5.313, -10.478], [-4.015, 5.565, -8.656], [-1.638, 2.672, -8.107], [-13.962, 2.815, -8.038], [-10.109, 2.818, -8.035], [-6.386, 2.671, -8.107], [-8.19, 4.331, -8.043], [-4.013, 3.122, -8.546], [-15.884, 4.328, -8.044], [-12.037, 4.3, -8.036], [-14.047, 1.419, -6.02], [-10.033, 1.419, -6.02], [-6.02, 1.419, -6.02], [-2.007, 1.419, -6.02], [-12.04, 0.0, -6.02], [-8.027, 0.0, -6.02], [-4.013, 0.0, -6.02], [0.0, 0.0, -6.02], [-12.04, 4.257, -4.013], [-8.027, 4.257, -4.013], [-4.013, 4.257, -4.013], [0.0, 4.257, -4.013], [-10.033, 2.838, -4.013], [-6.02, 2.838, -4.013], [-2.007, 2.838, -4.013], [-14.047, 2.838, -4.013], [-10.033, 1.419, -2.007], [-6.02, 1.419, -2.007], [-2.007, 1.419, -2.007], [-14.047, 1.419, -2.007], [-8.027, 0.0, -2.007], [-4.013, 0.0, -2.007], [0.0, 0.0, -2.007], [-12.04, 0.0, -2.007], [-8.027, 4.257, 0.0], [-4.013, 4.257, 0.0], [0.0, 4.257, 0.0], [-12.04, 4.257, 0.0], [-6.02, 2.838, 0.0], [-2.007, 2.838, 0.0], [-14.047, 2.838, 0.0], [-10.033, 2.838, 0.0], [-6.02, 1.419, 2.007], [-2.007, 1.419, 2.007], [-14.047, 1.419, 2.007], [-10.033, 1.419, 2.007], [-4.013, 0.0, 2.007], [0.0, 0.0, 2.007], [-12.04, 0.0, 2.007], [-8.027, 0.0, 2.007], [-4.013, 4.257, 4.013], [0.0, 4.257, 4.013], [-12.04, 4.257, 4.013], [-8.027, 4.257, 4.013], [-2.007, 2.838, 4.013], [-14.047, 2.838, 4.013], [-10.033, 2.838, 4.013], [-6.02, 2.838, 4.013], [-2.007, 1.419, 6.02], [-14.047, 1.419, 6.02], [-10.033, 1.419, 6.02], [-6.02, 1.419, 6.02], [0.0, 0.0, 6.02], [-12.04, 0.0, 6.02], [-8.027, 0.0, 6.02], [-4.013, 0.0, 6.02], [-12.042, 4.253, 7.982], [-16.023, 4.214, 7.989], [-8.061, 4.211, 7.988], [-10.067, 2.849, 7.982], [-14.018, 2.851, 7.981], [-2.006, 2.847, 8.069], [-6.023, 2.845, 8.072], [-4.014, 4.305, 8.154], [-15.891, 5.646, 9.944], [-12.043, 5.669, 9.953], [-8.195, 5.64, 9.945], [-10.116, 1.461, 9.97], [-13.967, 1.463, 9.968], [-6.186, 1.365, 10.054], [-1.848, 1.368, 10.051], [-4.015, 5.666, 10.343], [-12.04, 4.622, 12.138], [-15.574, 4.694, 12.178], [-10.296, 2.529, 12.176], [-8.508, 4.69, 12.18], [-13.788, 2.53, 12.174], [-1.158, 2.278, 12.251], [-5.595, 4.685, 12.271], [-6.877, 2.27, 12.257], [-2.448, 4.692, 12.268], [-4.022, 2.352, 12.313], [-13.679, 0.23, 14.307], [-10.407, 0.227, 14.31], [-12.043, 3.052, 14.349], [-0.863, 0.22, 14.406], [-7.173, 0.216, 14.412], [-15.329, 3.054, 14.395], [-8.759, 3.05, 14.4], [-4.02, 0.22, 14.455], [-2.465, 3.051, 14.547], [-5.573, 3.049, 14.552], [-12.043, 1.156, 15.483], [-13.665, 4.023, 15.502], [-10.421, 4.021, 15.506], [-15.264, 1.164, 15.537], [-8.824, 1.161, 15.543], [-0.82, 4.022, 15.623], [-7.217, 4.019, 15.63], [-2.423, 1.152, 15.658], [-5.616, 1.15, 15.663], [-4.019, 4.027, 15.708], [-12.04, 4.963, 16.956], [-13.648, 2.119, 16.974], [-10.434, 2.116, 16.979], [-15.248, 4.962, 16.996], [-8.835, 4.956, 17.004], [-0.802, 2.109, 17.056], [-7.232, 2.104, 17.065], [-2.41, 4.958, 17.083], [-5.626, 4.955, 17.089], [-4.018, 2.097, 17.117], [-2.406, 3.058, 18.368], [-0.794, 0.232, 18.34], [-5.632, 3.054, 18.375], [-4.02, 0.221, 18.385], [-8.843, 3.066, 18.314], [-7.241, 0.225, 18.351], [-12.04, 3.076, 18.27], [-10.442, 0.237, 18.285], [-15.242, 3.072, 18.302], [-13.639, 0.241, 18.278], [-5.63, 1.17, 19.744], [-4.021, 4.008, 19.741], [-8.837, 1.179, 19.693], [-7.234, 4.011, 19.718], [-12.036, 1.191, 19.651], [-10.436, 4.024, 19.663], [-15.242, 1.186, 19.676], [-13.638, 4.029, 19.652], [-2.408, 1.175, 19.733], [-0.799, 4.019, 19.7], [-4.024, 2.115, 21.074], [-2.416, 4.959, 21.058], [-7.231, 2.119, 21.06], [-5.629, 4.952, 21.074], [-10.432, 2.136, 21.011], [-8.832, 4.965, 21.036], [-13.64, 2.143, 20.996], [-12.035, 4.98, 20.996], [-0.806, 2.13, 21.034], [-15.249, 4.976, 21.01], [-7.224, 0.235, 22.412], [-5.625, 3.069, 22.422], [-10.425, 0.252, 22.354], [-8.822, 3.081, 22.381], [-13.641, 0.259, 22.331], [-12.03, 3.095, 22.329], [-0.812, 0.246, 22.369], [-15.254, 3.092, 22.338], [-4.024, 0.232, 22.42], [-2.421, 3.076, 22.396], [-5.624, 1.174, 23.802], [-4.027, 4.011, 23.792], [-8.819, 1.187, 23.759], [-7.22, 4.013, 23.788], [-12.03, 1.208, 23.695], [-10.42, 4.032, 23.72], [-15.26, 1.205, 23.7], [-13.644, 4.046, 23.681], [-2.425, 1.183, 23.766], [-0.819, 4.028, 23.727]]}, "structure_relaxed_in_r2scan": {"lattice_angstrom": [[0.0, 5.676, 0.0], [-16.053, 0.0, 0.0], [6.421, -0.056, 40.192]], "species": ["Hf", "Hf", "Hf", "Hf", "Hf", "Hf", "Hf", "Hf", "Hf", "Hf", "C", "C", "C", "C", "C", "C", "C", "C", "C", "C", "Hf", "Hf", "Hf", "Hf", "Hf", "Hf", "Hf", "Hf", "Hf", "Hf", "Ge", "Ge", "Ge", "Ge", "Ge", "Ge", "Ge", "Ge", "Ge", "Ge", "Ge", "Ge", "Ge", "Ge", "Ge", "Ge", "Ge", "Ge", "Ge", "Ge", "Ge", "Ge", "Ge", "Ge", "Ge", "Ge", "Ge", "Ge", "Ge", "Ge", "Ge", "Ge", "Ge", "Ge", "Ge", "Ge", "Ge", "Ge", "Ge", "Ge", "Ge", "Ge", "Ge", "Ge", "Ge", "Ge", "Ge", "Ge", "Ge", "Ge", "Ge", "Ge", "Ge", "Ge", "Ge", "Ge", "Ge", "Ge", "Ge", "Ge", "Ge", "Ge", "Ge", "Ge", "Ge", "Ge", "Ge", "Ge", "Ge", "Ge", "Ge", "Ge", "Ge", "Ge", "Ge", "Ge", "Ge", "Ge", "Ge", "Ge", "Ge", "Ge", "Ge", "Ge", "Ge", "Ge", "Ge", "Ge", "Ge", "Ge", "Ge", "Ge", "Ge", "Ge", "Ge", "Ge", "Ge", "Ge", "Ge", "Ge", "Ge", "Hf", "Hf", "Hf", "Hf", "Hf", "Hf", "Hf", "Hf", "Hf", "Hf", "C", "C", "C", "C", "C", "C", "C", "C", "C", "C", "Hf", "Hf", "Hf", "Hf", "Hf", "Hf", "Hf", "Hf", "Hf", "Hf", "C", "C", "C", "C", "C", "C", "C", "C", "C", "C", "Hf", "Hf", "Hf", "Hf", "Hf", "Hf", "Hf", "Hf", "Hf", "Hf", "C", "C", "C", "C", "C", "C", "C", "C", "C", "C", "Hf", "Hf", "Hf", "Hf", "Hf", "Hf", "Hf", "Hf", "Hf", "Hf", "C", "C", "C", "C", "C", "C", "C", "C", "C", "C"], "cartesian_positions_angstrom": [[-4.013, 2.237, -15.29], [-0.793, 2.218, -15.234], [-7.236, 2.216, -15.227], [-10.438, 2.214, -15.161], [-2.393, 5.062, -15.272], [-5.634, 5.061, -15.267], [-13.646, 2.215, -15.165], [-8.831, 5.054, -15.177], [-15.252, 5.055, -15.183], [-12.043, 5.048, -15.153], [-4.013, 6.018, -13.872], [-0.788, 5.994, -13.788], [-7.24, 5.993, -13.786], [-2.416, 3.19, -13.84], [-10.428, 5.996, -13.697], [-5.61, 3.188, -13.837], [-8.818, 3.161, -13.722], [-13.656, 5.997, -13.7], [-15.265, 3.161, -13.725], [-12.043, 3.17, -13.658], [-2.426, 1.287, -12.708], [-5.601, 1.286, -12.706], [-8.813, 1.291, -12.515], [-15.268, 1.292, -12.519], [-12.042, 1.247, -12.495], [-4.014, 4.161, -12.683], [-0.855, 4.082, -12.564], [-10.387, 4.116, -12.504], [-7.172, 4.081, -12.561], [-13.695, 4.117, -12.506], [-0.968, 1.94, -10.415], [-7.059, 1.938, -10.414], [-4.013, 2.21, -10.781], [-13.515, 2.258, -10.38], [-10.569, 2.255, -10.38], [-8.447, 5.249, -10.324], [-15.63, 5.246, -10.327], [-2.267, 5.303, -10.473], [-12.045, 4.862, -10.377], [-5.76, 5.3, -10.472], [-4.013, 5.506, -8.644], [-1.626, 2.655, -8.113], [-13.958, 2.825, -8.018], [-10.125, 2.825, -8.018], [-6.4, 2.655, -8.113], [-8.195, 4.33, -8.037], [-4.013, 2.964, -8.571], [-15.886, 4.332, -8.038], [-12.042, 4.29, -7.977], [-14.047, 1.419, -6.02], [-10.033, 1.419, -6.02], [-6.02, 1.419, -6.02], [-2.007, 1.419, -6.02], [-12.04, 0.0, -6.02], [-8.027, 0.0, -6.02], [-4.013, 0.0, -6.02], [0.0, 0.0, -6.02], [-12.04, 4.257, -4.013], [-8.027, 4.257, -4.013], [-4.013, 4.257, -4.013], [0.0, 4.257, -4.013], [-10.033, 2.838, -4.013], [-6.02, 2.838, -4.013], [-2.007, 2.838, -4.013], [-14.047, 2.838, -4.013], [-10.033, 1.419, -2.007], [-6.02, 1.419, -2.007], [-2.007, 1.419, -2.007], [-14.047, 1.419, -2.007], [-8.027, 0.0, -2.007], [-4.013, 0.0, -2.007], [0.0, 0.0, -2.007], [-12.04, 0.0, -2.007], [-8.027, 4.257, 0.0], [-4.013, 4.257, 0.0], [0.0, 4.257, 0.0], [-12.04, 4.257, 0.0], [-6.02, 2.838, 0.0], [-2.007, 2.838, 0.0], [-14.047, 2.838, 0.0], [-10.033, 2.838, 0.0], [-6.02, 1.419, 2.007], [-2.007, 1.419, 2.007], [-14.047, 1.419, 2.007], [-10.033, 1.419, 2.007], [-4.013, 0.0, 2.007], [0.0, 0.0, 2.007], [-12.04, 0.0, 2.007], [-8.027, 0.0, 2.007], [-4.013, 4.257, 4.013], [0.0, 4.257, 4.013], [-12.04, 4.257, 4.013], [-8.027, 4.257, 4.013], [-2.007, 2.838, 4.013], [-14.047, 2.838, 4.013], [-10.033, 2.838, 4.013], [-6.02, 2.838, 4.013], [-2.007, 1.419, 6.02], [-14.047, 1.419, 6.02], [-10.033, 1.419, 6.02], [-6.02, 1.419, 6.02], [0.0, 0.0, 6.02], [-12.04, 0.0, 6.02], [-8.027, 0.0, 6.02], [-4.013, 0.0, 6.02], [-12.041, 4.235, 7.958], [-16.027, 4.223, 7.982], [-8.051, 4.224, 7.985], [-10.052, 2.86, 7.967], [-14.027, 2.857, 7.97], [-2.008, 2.858, 8.046], [-6.018, 2.857, 8.049], [-4.013, 4.298, 8.136], [-15.922, 5.664, 9.928], [-12.039, 5.65, 9.911], [-8.162, 5.661, 9.936], [-10.115, 1.448, 9.932], [-13.964, 1.447, 9.939], [-6.132, 1.403, 10.053], [-1.896, 1.406, 10.048], [-4.012, 5.636, 10.324], [-11.993, 4.764, 12.175], [-15.564, 4.714, 12.158], [-10.368, 2.306, 12.204], [-8.582, 4.735, 12.17], [-13.706, 2.304, 12.21], [-1.116, 2.281, 12.235], [-5.702, 4.696, 12.219], [-6.911, 2.266, 12.243], [-2.345, 4.7, 12.222], [-4.025, 2.382, 12.227], [-13.671, 0.238, 14.298], [-10.408, 0.24, 14.306], [-12.041, 3.058, 14.32], [-0.851, 0.25, 14.368], [-7.18, 0.246, 14.373], [-15.302, 3.057, 14.35], [-8.779, 3.056, 14.359], [-4.017, 0.242, 14.401], [-2.453, 3.077, 14.508], [-5.582, 3.077, 14.512], [-12.041, 1.162, 15.479], [-13.658, 4.024, 15.493], [-10.423, 4.022, 15.498], [-15.261, 1.176, 15.525], [-8.819, 1.178, 15.532], [-0.812, 4.034, 15.59], [-7.22, 4.032, 15.596], [-2.428, 1.174, 15.612], [-5.606, 1.173, 15.617], [-4.016, 4.056, 15.663], [-12.04, 4.971, 16.956], [-13.649, 2.134, 16.966], [-10.433, 2.131, 16.974], [-15.253, 4.974, 16.98], [-8.831, 4.972, 16.991], [-0.798, 2.13, 17.027], [-7.231, 2.128, 17.037], [-2.407, 4.976, 17.054], [-5.625, 4.973, 17.06], [-4.018, 2.121, 17.081], [-2.408, 3.082, 18.327], [-0.796, 0.246, 18.3], [-5.627, 3.081, 18.335], [-4.018, 0.244, 18.34], [-8.838, 3.082, 18.284], [-7.236, 0.244, 18.31], [-12.038, 3.086, 18.247], [-10.44, 0.248, 18.261], [-15.244, 3.085, 18.274], [-13.639, 0.25, 18.253], [-5.627, 1.19, 19.705], [-4.019, 4.03, 19.702], [-8.836, 1.196, 19.662], [-7.231, 4.03, 19.684], [-12.038, 1.199, 19.626], [-10.435, 4.037, 19.638], [-15.245, 1.198, 19.645], [-13.643, 4.038, 19.627], [-2.41, 1.195, 19.691], [-0.801, 4.035, 19.666], [-4.022, 2.14, 21.03], [-2.414, 4.982, 21.017], [-7.226, 2.142, 21.017], [-5.625, 4.979, 21.027], [-10.432, 2.15, 20.978], [-8.829, 4.985, 20.998], [-13.642, 2.155, 20.96], [-12.036, 4.991, 20.963], [-0.805, 2.146, 20.997], [-15.249, 4.991, 20.973], [-7.226, 0.255, 22.357], [-5.623, 3.094, 22.367], [-10.427, 0.263, 22.307], [-8.824, 3.097, 22.334], [-13.643, 0.267, 22.286], [-12.034, 3.104, 22.286], [-0.812, 0.261, 22.32], [-15.253, 3.103, 22.296], [-4.019, 0.254, 22.365], [-2.418, 3.095, 22.346], [-5.622, 1.204, 23.751], [-4.026, 4.038, 23.741], [-8.821, 1.21, 23.712], [-7.218, 4.04, 23.734], [-12.032, 1.218, 23.652], [-10.423, 4.052, 23.682], [-15.256, 1.218, 23.658], [-13.644, 4.059, 23.646], [-2.421, 1.208, 23.72], [-0.815, 4.051, 23.688]]}}, {"contact_face": "(110)", "contact_strains_percent": [-0.1, -0.1], "area_angstrom2": 45.6, "formula": "C19Ge55Hf25", "electron_barrier_eV": 0.7, "hole_barrier_eV": -0.05, "interface_energy_J_per_m2": 1.27, "rough_electron_barriers_at_the_semiconductors_upper_and_lower_faces_from_the_field_in_its_middle_eV": [0.81, 0.59], "k_mesh": [6, 4, 1], "largest_force_eV_per_angstrom": 0.111, "relaxation_settled": true, "thickest_mixed_layer_angstrom": 0.9, "contact_atoms": 44, "contact_atoms_over_3.6_angstrom_from_the_semiconductors": 25, "structure_from_the_learned_potential": {"lattice_angstrom": [[0.0, 5.676, 0.0], [-8.027, 0.0, 0.0], [0.58, 2.281, 40.892]], "species": ["C", "Hf", "Hf", "Hf", "C", "C", "Hf", "Hf", "Hf", "C", "C", "C", "Hf", "Hf", "Hf", "Ge", "Ge", "Ge", "Ge", "Ge", "Ge", "Ge", "Ge", "Ge", "Ge", "Ge", "Ge", "Ge", "Ge", "Ge", "Ge", "Ge", "Ge", "Ge", "Ge", "Ge", "Ge", "Ge", "Ge", "Ge", "Ge", "Ge", "Ge", "Ge", "Ge", "Ge", "Ge", "Ge", "Ge", "Ge", "Ge", "Ge", "Ge", "Ge", "Ge", "Ge", "Ge", "Ge", "Ge", "Ge", "Ge", "Ge", "Ge", "Ge", "Ge", "Ge", "Ge", "Ge", "Hf", "Ge", "Ge", "Hf", "C", "Hf", "Hf", "C", "C", "C", "Hf", "Hf", "Hf", "C", "C", "Hf", "C", "Hf", "Hf", "C", "C", "C", "Hf", "Hf", "Hf", "C", "C", "C", "Hf", "Hf", "Hf"], "cartesian_positions_angstrom": [[-2.442, 0.24, -16.263], [-1.101, 4.034, -16.259], [-3.778, 2.137, -16.26], [-6.445, 0.244, -16.253], [-7.779, 2.145, -16.235], [-5.13, 4.013, -16.228], [-1.109, 1.202, -14.795], [-3.778, 4.975, -14.778], [-6.446, 3.063, -14.733], [-2.452, 3.11, -14.575], [-5.093, 1.176, -14.55], [-7.768, 4.976, -14.506], [-3.625, 1.982, -13.021], [-1.178, 4.251, -12.983], [-6.435, 0.239, -12.958], [-0.798, 1.705, -12.189], [-3.877, 4.646, -12.014], [-6.063, 3.178, -11.942], [-0.065, 5.462, -10.347], [-6.13, 1.476, -10.056], [-1.947, 1.431, -9.989], [-4.028, 0.15, -9.922], [-8.006, 4.322, -8.086], [-1.962, 2.889, -8.025], [-4.023, 4.245, -8.023], [-6.067, 2.845, -8.012], [-6.02, 1.419, -6.02], [-2.007, 1.419, -6.02], [-4.013, 0.0, -6.02], [0.0, 0.0, -6.02], [-4.013, 4.257, -4.013], [0.0, 4.257, -4.013], [-2.007, 2.838, -4.013], [-6.02, 2.838, -4.013], [-2.007, 1.419, -2.007], [-6.02, 1.419, -2.007], [0.0, 0.0, -2.007], [-4.013, 0.0, -2.007], [0.0, 4.257, 0.0], [-4.013, 4.257, 0.0], [-6.02, 2.838, 0.0], [-2.007, 2.838, 0.0], [-6.02, 1.419, 2.007], [-2.007, 1.419, 2.007], [-4.013, 0.0, 2.007], [0.0, 0.0, 2.007], [-4.013, 4.257, 4.013], [0.0, 4.257, 4.013], [-2.007, 2.838, 4.013], [-6.02, 2.838, 4.013], [-2.007, 1.419, 6.02], [-6.02, 1.419, 6.02], [0.0, 0.0, 6.02], [-4.013, 0.0, 6.02], [-3.993, 4.246, 8.023], [-6.026, 2.844, 8.034], [-0.025, 4.27, 8.041], [-2.005, 2.806, 8.059], [-5.997, 1.352, 9.993], [-3.977, 5.662, 10.021], [-0.035, 0.034, 10.04], [-2.03, 1.5, 10.173], [-0.008, 4.08, 11.885], [-4.034, 4.175, 11.984], [-6.017, 2.643, 12.031], [-2.036, 2.684, 12.415], [-4.62, 0.025, 13.947], [-7.275, 4.864, 14.07], [-5.948, 2.376, 14.745], [-0.665, 0.816, 15.241], [-3.782, 3.865, 15.619], [-3.151, 1.357, 16.416], [-7.193, 1.654, 16.437], [-0.53, 3.466, 16.49], [-5.971, 5.437, 16.544], [-1.886, 2.51, 17.99], [-4.524, 0.623, 18.003], [-7.243, 4.414, 18.009], [-5.902, 2.513, 18.127], [-0.489, 0.686, 18.172], [-3.196, 4.398, 18.246], [-7.198, 1.592, 19.687], [-4.534, 3.467, 19.686], [-3.193, 1.571, 19.703], [-1.857, 5.361, 19.704], [-0.528, 3.486, 19.725], [-5.865, 5.359, 19.737], [-4.536, 0.629, 21.339], [-1.86, 2.522, 21.34], [-7.209, 4.416, 21.338], [-3.193, 4.418, 21.395], [-0.52, 0.64, 21.375], [-5.867, 2.527, 21.369], [-4.535, 3.466, 23.006], [-1.854, 5.364, 23.004], [-7.206, 1.58, 23.009], [-3.197, 1.579, 22.952], [-0.516, 3.471, 22.953], [-5.873, 5.366, 22.967]]}, "structure_relaxed_in_r2scan": {"lattice_angstrom": [[0.0, 5.676, 0.0], [-8.027, 0.0, 0.0], [0.625, 2.276, 40.924]], "species": ["C", "Hf", "Hf", "Hf", "C", "C", "Hf", "Hf", "Hf", "C", "C", "C", "Hf", "Hf", "Hf", "Ge", "Ge", "Ge", "Ge", "Ge", "Ge", "Ge", "Ge", "Ge", "Ge", "Ge", "Ge", "Ge", "Ge", "Ge", "Ge", "Ge", "Ge", "Ge", "Ge", "Ge", "Ge", "Ge", "Ge", "Ge", "Ge", "Ge", "Ge", "Ge", "Ge", "Ge", "Ge", "Ge", "Ge", "Ge", "Ge", "Ge", "Ge", "Ge", "Ge", "Ge", "Ge", "Ge", "Ge", "Ge", "Ge", "Ge", "Ge", "Ge", "Ge", "Ge", "Ge", "Ge", "Hf", "Ge", "Ge", "Hf", "C", "Hf", "Hf", "C", "C", "C", "Hf", "Hf", "Hf", "C", "C", "Hf", "C", "Hf", "Hf", "C", "C", "C", "Hf", "Hf", "Hf", "C", "C", "C", "Hf", "Hf", "Hf"], "cartesian_positions_angstrom": [[-2.472, 0.267, -16.287], [-1.143, 4.052, -16.298], [-3.802, 2.153, -16.296], [-6.476, 0.264, -16.303], [-7.808, 2.165, -16.246], [-5.165, 4.04, -16.256], [-1.153, 1.224, -14.778], [-3.818, 4.995, -14.786], [-6.473, 3.078, -14.748], [-2.492, 3.131, -14.605], [-5.133, 1.196, -14.581], [-7.803, 5.005, -14.522], [-3.662, 2.003, -13.062], [-1.247, 4.269, -13.017], [-6.486, 0.228, -12.988], [-0.817, 1.751, -12.188], [-3.975, 4.662, -12.052], [-6.154, 3.139, -11.953], [-0.028, 5.355, -10.27], [-6.144, 1.441, -10.034], [-1.855, 1.368, -9.94], [-4.001, 0.169, -9.952], [-7.954, 4.28, -8.034], [-1.927, 2.888, -8.023], [-3.99, 4.254, -8.037], [-6.016, 2.824, -7.999], [-6.02, 1.419, -6.02], [-2.007, 1.419, -6.02], [-4.013, 0.0, -6.02], [0.0, 0.0, -6.02], [-4.013, 4.257, -4.013], [0.0, 4.257, -4.013], [-2.007, 2.838, -4.013], [-6.02, 2.838, -4.013], [-2.007, 1.419, -2.007], [-6.02, 1.419, -2.007], [0.0, 0.0, -2.007], [-4.013, 0.0, -2.007], [0.0, 4.257, 0.0], [-4.013, 4.257, 0.0], [-6.02, 2.838, 0.0], [-2.007, 2.838, 0.0], [-6.02, 1.419, 2.007], [-2.007, 1.419, 2.007], [-4.013, 0.0, 2.007], [0.0, 0.0, 2.007], [-4.013, 4.257, 4.013], [0.0, 4.257, 4.013], [-2.007, 2.838, 4.013], [-6.02, 2.838, 4.013], [-2.007, 1.419, 6.02], [-6.02, 1.419, 6.02], [0.0, 0.0, 6.02], [-4.013, 0.0, 6.02], [-3.995, 4.223, 8.008], [-6.031, 2.839, 8.024], [-0.031, 4.25, 8.03], [-2.002, 2.797, 8.046], [-6.011, 1.319, 9.96], [-3.976, 5.639, 9.997], [-0.057, -0.0, 10.034], [-2.044, 1.49, 10.151], [-0.048, 4.024, 11.896], [-4.07, 4.172, 11.98], [-6.027, 2.594, 12.0], [-2.099, 2.629, 12.404], [-4.736, 0.041, 13.87], [-7.296, 4.88, 14.06], [-5.974, 2.414, 14.71], [-0.635, 0.868, 15.253], [-3.885, 3.837, 15.652], [-3.125, 1.412, 16.458], [-7.194, 1.676, 16.472], [-0.501, 3.492, 16.505], [-5.945, 5.479, 16.529], [-1.858, 2.525, 18.0], [-4.503, 0.65, 18.022], [-7.225, 4.448, 18.004], [-5.895, 2.526, 18.125], [-0.467, 0.707, 18.176], [-3.179, 4.42, 18.23], [-7.189, 1.612, 19.698], [-4.512, 3.503, 19.685], [-3.178, 1.583, 19.737], [-1.858, 5.373, 19.727], [-0.519, 3.515, 19.755], [-5.854, 5.38, 19.756], [-4.532, 0.654, 21.358], [-1.845, 2.542, 21.358], [-7.193, 4.437, 21.358], [-3.175, 4.436, 21.4], [-0.506, 0.661, 21.376], [-5.863, 2.543, 21.377], [-4.53, 3.485, 23.002], [-1.847, 5.383, 23.002], [-7.196, 1.601, 23.014], [-3.184, 1.601, 22.969], [-0.511, 3.487, 22.981], [-5.86, 5.378, 22.975]]}}], "notes_on_the_results": {"notes": ["at hole barriers under 0.02 eV the Fermi level is inside r²SCAN's own valence band, whose holes may hold the barrier up", "the search could add or remove atoms at the chemical potentials given, as if from a reservoir, and the interface energy includes what that gained; had the two crystals been their only source, with pure elements left over, the same cells would give 2.17 J/m², or less if those elements reacted in turn"]}, "run_times": ["structure search with the learned potential PET-MAD, 3 runs (99 to 211 atoms): 734 to 957 s each on 16 vCPUs (AMD EPYC).", "r²SCAN relaxation in our DFT code, 2 runs (99 to 211 atoms): 78 to 2,161 s each on 16 vCPUs (AMD EPYC).", "r²SCAN single point in our DFT code (211 atoms): 632 s on 60 vCPUs (AMD EPYC).", "r²SCAN single point in our DFT code (99 atoms): 284 s on 16 vCPUs (Intel Xeon)."]}